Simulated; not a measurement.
{"formula": "BaSrCuGe2Si", "space_group": "Fmmm", "property": "optical response and colour of a metal", "method": {"name": "r²SCAN", "program": "dft", "known_error": "In our tests on 21 metals, its reflectance near 633 nm missed the measured one by 4 percentage points in the median, but by 19 to 28 in copper, TiN and AuAl₂, and in an earlier test by 38 in VN."}, "notes": ["The spectrum is that of independent particles, without local fields or spin–orbit coupling. The free electrons' damping isn't calculated, but taken as 0.1 eV. The transitions between bands are smeared by 0.1 eV, and their lifetimes, which would smooth peaks and dips, are left out.", "A reflectance is a flat surface's at normal incidence, and the colour is that of its mirror reflection in daylight. They and ε are means over polarisations. The film is free-standing and has that mean ε, and the sunlight is AM1.5G. The sphere is far smaller than the wavelength, and a value for a range is a mean over photon energy. The dip is the lowest clear local minimum from 390 to 750 nm, and its place is only rough."], "caution": "Some of these results are doubtful; see the notes after them.", "values": {"unscreened_plasma_energy_of_free_electrons_eV": null, "polarisation_of_plasmon_and_onset": "none, as they are those of the mean ε", "lowest_plasmon_eV": null, "interband_onset_eV": null, "reflectance_percent": {"450 nm": 39, "550 nm": 44, "633 nm": 42, "650 nm": 42}, "permittivity_at_633_nm": {"ε1": 8.5, "ε2": 16}, "dip_in_reflectance": {"wavelength_nm": 420, "reflectance_percent": 38}, "interband_ε2": {"0.5 eV": 14, "0.75 eV": 23, "1 eV": 17, "1.25 eV": 11, "1.5 eV": 13, "2 eV": 16, "3 eV": 11, "5 eV": 7.3}, "colour_CIELAB": {"L*": 72, "a*": -3, "b*": 4, "C*": 5}, "sunlight_absorbed_by_an_opaque_piece_percent": 57, "daylight_through_a_10_nm_film_percent": 29, "width_of_hyperbolic_range_eV": 0.0, "absorption_of_a_small_sphere_in_water_um2_per_um3": {"400 to 700 nm": 12, "700 to 1350 nm": 5.3}, "mean_interband_ε2_from_800_to_2500_nm": 16}, "structure": {"cell": {"a": 8.395, "b": 9.667, "c": 14.715}, "sites": [["Ba", "8f", 0.25, 0.25, 0.25], ["Sr", "8h", 0, 0.2427, 0], ["Cu", "8i", 0, 0, 0.3288], ["Ge", "16n", 0.2444, 0, 0.4156], ["Si", "8i", 0, 0, 0.1659]], "relaxed_in": "r²SCAN", "starting_structure": "a calculated one from the Open Quantum Materials Database"}, "ground_state": {"method": "r²SCAN", "program": "dft", "energy_above_hull_meV_per_atom": 31, "magnetic_order": "none"}, "notes_on_the_results": {"notes": ["In this method it is a semimetal, whose few free carriers depend on how the Fermi level is smeared. Their plasma energy comes out about 1.2 eV (1.5 along a, 1.0 along b and 1.1 along c), which is too rough to count as a value, and the plasmon gets none either.", "Up to 8 eV, the mean ε₂ of the transitions between bands has local peaks of 26 at 0.8 eV, 16 at 1.8 eV and 14 at 3.3 eV. It is already over 1 at 0.3 eV, the lowest energy that is looked at, so no onset is given.", "At 633 nm, by axis, ε is 8.4 + 21i along a, 7.8 + 4.5i along b and 9.2 + 21i along c. Depending on the polarisation, it reflects 50% along a, 27% along b and 50% along c, a contrast of 23 points.", "The absorption of a small sphere of it in water has no strong, clear peak between 0.5 and 5 eV, but rises to 65 μm² per μm³ by 5 eV. The sphere's plasmon needs ε₁ near −3.5 and a small ε₂.", "From 3.31 eV to 6.10 eV, ε₁ is negative for one polarisation and positive for another, and that is the widest of several such stretches. But to count as hyperbolic it has to be larger in size than ε₂ in both, and no such range is 0.05 eV wide. Within that stretch it comes nearest at 4.24 eV, where ε is −1.0 + 8.0i along a, 4.0 + 8.2i along b and −3.4 + 8.8i along c."]}, "run_times": {"this_property": ["r²SCAN single point with independent-particle optics (12 atoms, 243 k-points, 175 bands, k·p interpolation between the k-points): 1.8 min on 4 vCPUs (AMD EPYC)."]}}